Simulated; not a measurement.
{"material": "amorphous Y₀.₇B₀.₃O₁.₅ on GaN", "family": "amorphous insulators on GaN and silicon carbide", "design": {"channel": "GaN", "host": "Y", "guest": "B", "share": 0.3, "nitrogen": 0}, "what": "one periodic stack of amorphous Y₀.₇B₀.₃O₁.₅ and GaN(0001), with two interfaces", "formula": "Ga120Y31B13H18N120O75", "method": "Quenched from the melt with the learned potential PET-MAD, and partly relaxed in r²SCAN with the channel's inner planes held. The barriers use this stack's line-up, HSE06 edges for the channel, and dielectric-dependent PBE0 edges for the vibrating glass. The channel is two mirrored halves, whose backs are capped with hydrogen and face each other across a gap.", "check_against_measurements": {"summary": "Barriers for holes were compared with 18 photoemission values from three groups, mostly of simple oxides on GaN. A change of insulator within one group's values was 0.63 eV off, against 1.03 eV for predicting no change, but among the metal oxides alone it was hardly better than predicting no change. Barriers for electrons failed the same check (1.6 eV off, no better than no change), and oxynitrides, the interface's own dipole and the other properties are unchecked.", "properties": {"barrier for holes": {"bar": "missed, with an error in a change of 0.63 eV, where 0.5 was allowed and predicting no change gives 1.03", "least_change_taken_as_resolved": "0.65 eV"}}, "failed": {"barrier for electrons": "an error in a change of 1.63 eV, against a bar of 0.50 and 1.60 for predicting no change"}}, "known_limit": "Against 12 measured cases on GaN and SiC, ten of this method's conduction edges were within about 0.8 eV, as often high as low. MgO's was about 3 eV too low, and that of an oxide of Al and Ti 1.5 eV too high. So a change in the barrier for electrons between insulators was no better than predicting none.", "caveats": ["By our own rule, a cell is partly crystallised if its cations' strongest Bragg peak is over half a perfect crystal's. Glassy ones have 0.15 to 0.4 of it, and some lie between.", "The hybrid's gaps of these glasses can miss those of real films by about 2 eV either way. Silica's is 9.9 eV against a measured 8.9 (Afanas'ev and Stesmans, 2000), and MgO's barriers on GaN are 2.3 eV for holes and 0.1 for electrons, against a measured 1.2 and 2.8 (Supardan and colleagues, 2019)."], "quench_ps": 13.8, "partly_crystallised": false, "strongest_bragg_peak_of_the_cations": 0.197, "barriers_ev": {"electrons": 2.252, "holes": 1.085}, "r2scan_gap_at_one_k_point_ev": 2.19, "largest_force_left_ev_angstrom": 0.069, "structure_from_learned_potential": {"lattice_angstrom": [[9.567, 5.524, 0.0], [-9.567, 5.524, 0.0], [0.0, 0.0, 46.024]], "sites_fractional": [["Ga", 0.9969, 0.5007, 0.6069], ["Ga", 0.17, 0.8367, 0.6103], ["Ga", 0.0064, 0.008, 0.6095], ["Ga", 0.1798, 0.3409, 0.6107], ["Ga", 0.34, 0.672, 0.611], ["Ga", 0.337, 0.1711, 0.6095], ["Ga", 0.5169, 0.5117, 0.6102], ["Ga", 0.6728, 0.8341, 0.6107], ["Ga", 0.5092, 0.0039, 0.6124], ["Ga", 0.6724, 0.3369, 0.6082], ["Ga", 0.8382, 0.6729, 0.6067], ["Ga", 0.8373, 0.1704, 0.6108], ["N", 0.1694, 0.6683, 0.5966], ["N", 0.34, 0.0022, 0.597], ["N", 0.1724, 0.1726, 0.5951], ["N", 0.3453, 0.5081, 0.5968], ["N", 0.5067, 0.8379, 0.597], ["N", 0.5058, 0.3391, 0.5962], ["N", 0.673, 0.6734, 0.5937], ["N", 0.8358, 0.0029, 0.5965], ["N", 0.6707, 0.1685, 0.5959], ["N", 0.8345, 0.5047, 0.5937], ["N", 0.0072, 0.8404, 0.5954], ["N", 0.0073, 0.3369, 0.5966], ["Ga", 0.1677, 0.6674, 0.5535], ["Ga", 0.3348, 0.0003, 0.554], ["Ga", 0.1674, 0.1675, 0.5532], ["Ga", 0.3351, 0.5012, 0.5539], ["Ga", 0.5013, 0.8343, 0.5541], ["Ga", 0.5006, 0.3344, 0.5535], ["Ga", 0.6666, 0.6674, 0.5524], ["Ga", 0.8332, 0.9999, 0.5538], ["Ga", 0.6668, 0.166, 0.5535], ["Ga", 0.833, 0.5004, 0.552], ["Ga", 0.0015, 0.8348, 0.5531], ["Ga", 0.001, 0.3329, 0.5536], ["N", 0.0, 0.5, 0.5393], ["N", 0.1667, 0.8333, 0.5393], ["N", 0.0, 0.0, 0.5393], ["N", 0.1667, 0.3333, 0.5393], ["N", 0.3333, 0.6667, 0.5393], ["N", 0.3333, 0.1667, 0.5393], ["N", 0.5, 0.5, 0.5393], ["N", 0.6667, 0.8333, 0.5393], ["N", 0.5, 0.0, 0.5393], ["N", 0.6667, 0.3333, 0.5393], ["N", 0.8333, 0.6667, 0.5393], ["N", 0.8333, 0.1667, 0.5393], ["Ga", 0.0, 0.5, 0.4968], ["Ga", 0.1667, 0.8333, 0.4968], ["Ga", 0.0, 0.0, 0.4968], ["Ga", 0.1667, 0.3333, 0.4968], ["Ga", 0.3333, 0.6667, 0.4968], ["Ga", 0.3333, 0.1667, 0.4968], ["Ga", 0.5, 0.5, 0.4968], ["Ga", 0.6667, 0.8333, 0.4968], ["Ga", 0.5, 0.0, 0.4968], ["Ga", 0.6667, 0.3333, 0.4968], ["Ga", 0.8333, 0.6667, 0.4968], ["Ga", 0.8333, 0.1667, 0.4968], ["N", 0.1667, 0.6667, 0.4829], ["N", 0.3333, 1.0, 0.4829], ["N", 0.1667, 0.1667, 0.4829], ["N", 0.3333, 0.5, 0.4829], ["N", 0.5, 0.8333, 0.4829], ["N", 0.5, 0.3333, 0.4829], ["N", 0.6667, 0.6667, 0.4829], ["N", 0.8333, 1.0, 0.4829], ["N", 0.6667, 0.1667, 0.4829], ["N", 0.8333, 0.5, 0.4829], ["N", 0.0, 0.8333, 0.4829], ["N", 1.0, 0.3333, 0.4829], ["Ga", 0.1667, 0.6667, 0.4403], ["Ga", 0.3333, 1.0, 0.4403], ["Ga", 0.1667, 0.1667, 0.4403], ["Ga", 0.3333, 0.5, 0.4403], ["Ga", 0.5, 0.8333, 0.4403], ["Ga", 0.5, 0.3333, 0.4403], ["Ga", 0.6667, 0.6667, 0.4403], ["Ga", 0.8333, 1.0, 0.4403], ["Ga", 0.6667, 0.1667, 0.4403], ["Ga", 0.8333, 0.5, 0.4403], ["Ga", 0.0, 0.8333, 0.4403], ["Ga", 1.0, 0.3333, 0.4403], ["N", 0.0, 0.5, 0.4264], ["N", 0.1667, 0.8333, 0.4264], ["N", 0.0, 0.0, 0.4264], ["N", 0.1667, 0.3333, 0.4264], ["N", 0.3333, 0.6667, 0.4264], ["N", 0.3333, 0.1667, 0.4264], ["N", 0.5, 0.5, 0.4264], ["N", 0.6667, 0.8333, 0.4264], ["N", 0.5, 0.0, 0.4264], ["N", 0.6667, 0.3333, 0.4264], ["N", 0.8333, 0.6667, 0.4264], ["N", 0.8333, 0.1667, 0.4264], ["Ga", 0.0, 0.5, 0.3839], ["Ga", 0.1667, 0.8333, 0.3839], ["Ga", 0.0, 0.0, 0.3839], ["Ga", 0.1667, 0.3333, 0.3839], ["Ga", 0.3333, 0.6667, 0.3839], ["Ga", 0.3333, 0.1667, 0.3839], ["Ga", 0.5, 0.5, 0.3839], ["Ga", 0.6667, 0.8333, 0.3839], ["Ga", 0.5, 0.0, 0.3839], ["Ga", 0.6667, 0.3333, 0.3839], ["Ga", 0.8333, 0.6667, 0.3839], ["Ga", 0.8333, 0.1667, 0.3839], ["N", 0.1667, 0.6667, 0.37], ["N", 0.3333, 1.0, 0.37], ["N", 0.1667, 0.1667, 0.37], ["N", 0.3333, 0.5, 0.37], ["N", 0.5, 0.8333, 0.37], ["N", 0.5, 0.3333, 0.37], ["N", 0.6667, 0.6667, 0.37], ["N", 0.8333, 1.0, 0.37], ["N", 0.6667, 0.1667, 0.37], ["N", 0.8333, 0.5, 0.37], ["N", 0.0, 0.8333, 0.37], ["N", 1.0, 0.3333, 0.37], ["H", 0.3333, 1.0, 0.3478], ["H", 0.1667, 0.1667, 0.3478], ["H", 0.3333, 0.5, 0.3478], ["H", 0.5, 0.8333, 0.3478], ["H", 0.6667, 0.6667, 0.3478], ["H", 0.6667, 0.1667, 0.3478], ["H", 0.8333, 0.5, 0.3478], ["H", 0.0, 0.8333, 0.3478], ["H", 1.0, 0.3333, 0.3478], ["Ga", 0.0038, 0.5022, 0.0005], ["Ga", 0.166, 0.8303, 0.997], ["Ga", 0.9988, 0.9944, 0.9994], ["Ga", 0.1624, 0.3254, 0.9985], ["Ga", 0.3313, 0.6659, 0.9988], ["Ga", 0.3297, 0.1628, 0.9964], ["Ga", 0.496, 0.4999, 0.9977], ["Ga", 0.6667, 0.8337, 0.0083], ["Ga", 0.4949, 0.9979, 0.0025], ["Ga", 0.6627, 0.3287, 0.0025], ["Ga", 0.834, 0.6635, 0.9983], ["Ga", 0.8291, 0.167, 0.0041], ["N", 0.1688, 0.6691, 0.0143], ["N", 0.3292, 0.9986, 0.0134], ["N", 0.1643, 0.1614, 0.0134], ["N", 0.3295, 0.4972, 0.0128], ["N", 0.4985, 0.832, 0.0144], ["N", 0.4969, 0.3333, 0.0126], ["N", 0.6659, 0.6648, 0.0132], ["N", 0.8341, 0.0005, 0.015], ["N", 0.6612, 0.1634, 0.0168], ["N", 0.8312, 0.4964, 0.0138], ["N", 0.9986, 0.8281, 0.0132], ["N", 0.999, 0.3319, 0.0143], ["Ga", 0.1672, 0.668, 0.0561], ["Ga", 0.3312, 0.0, 0.0558], ["Ga", 0.1671, 0.1664, 0.0556], ["Ga", 0.3326, 0.4994, 0.0554], ["Ga", 0.4976, 0.8327, 0.0575], ["Ga", 0.4983, 0.3326, 0.0556], ["Ga", 0.6667, 0.6636, 0.0568], ["Ga", 0.8359, 0.0015, 0.0578], ["Ga", 0.6658, 0.1665, 0.0581], ["Ga", 0.8337, 0.4998, 0.0563], ["Ga", 0.0006, 0.8325, 0.0556], ["Ga", 0.0015, 0.3345, 0.0566], ["N", 0.0, 0.5, 0.0703], ["N", 0.1667, 0.8333, 0.0703], ["N", 0.0, 0.0, 0.0703], ["N", 0.1667, 0.3333, 0.0703], ["N", 0.3333, 0.6667, 0.0703], ["N", 0.3333, 0.1667, 0.0703], ["N", 0.5, 0.5, 0.0703], ["N", 0.6667, 0.8333, 0.0703], ["N", 0.5, 0.0, 0.0703], ["N", 0.6667, 0.3333, 0.0703], ["N", 0.8333, 0.6667, 0.0703], ["N", 0.8333, 0.1667, 0.0703], ["Ga", 0.0, 0.5, 0.1129], ["Ga", 0.1667, 0.8333, 0.1129], ["Ga", 0.0, 0.0, 0.1129], ["Ga", 0.1667, 0.3333, 0.1129], ["Ga", 0.3333, 0.6667, 0.1129], ["Ga", 0.3333, 0.1667, 0.1129], ["Ga", 0.5, 0.5, 0.1129], ["Ga", 0.6667, 0.8333, 0.1129], ["Ga", 0.5, 0.0, 0.1129], ["Ga", 0.6667, 0.3333, 0.1129], ["Ga", 0.8333, 0.6667, 0.1129], ["Ga", 0.8333, 0.1667, 0.1129], ["N", 0.1667, 0.6667, 0.1268], ["N", 0.3333, 1.0, 0.1268], ["N", 0.1667, 0.1667, 0.1268], ["N", 0.3333, 0.5, 0.1268], ["N", 0.5, 0.8333, 0.1268], ["N", 0.5, 0.3333, 0.1268], ["N", 0.6667, 0.6667, 0.1268], ["N", 0.8333, 1.0, 0.1268], ["N", 0.6667, 0.1667, 0.1268], ["N", 0.8333, 0.5, 0.1268], ["N", 0.0, 0.8333, 0.1268], ["N", 1.0, 0.3333, 0.1268], ["Ga", 0.1667, 0.6667, 0.1693], ["Ga", 0.3333, 1.0, 0.1693], ["Ga", 0.1667, 0.1667, 0.1693], ["Ga", 0.3333, 0.5, 0.1693], ["Ga", 0.5, 0.8333, 0.1693], ["Ga", 0.5, 0.3333, 0.1693], ["Ga", 0.6667, 0.6667, 0.1693], ["Ga", 0.8333, 1.0, 0.1693], ["Ga", 0.6667, 0.1667, 0.1693], ["Ga", 0.8333, 0.5, 0.1693], ["Ga", 0.0, 0.8333, 0.1693], ["Ga", 1.0, 0.3333, 0.1693], ["N", 0.0, 0.5, 0.1832], ["N", 0.1667, 0.8333, 0.1832], ["N", 0.0, 0.0, 0.1832], ["N", 0.1667, 0.3333, 0.1832], ["N", 0.3333, 0.6667, 0.1832], ["N", 0.3333, 0.1667, 0.1832], ["N", 0.5, 0.5, 0.1832], ["N", 0.6667, 0.8333, 0.1832], ["N", 0.5, 0.0, 0.1832], ["N", 0.6667, 0.3333, 0.1832], ["N", 0.8333, 0.6667, 0.1832], ["N", 0.8333, 0.1667, 0.1832], ["Ga", 0.0, 0.5, 0.2257], ["Ga", 0.1667, 0.8333, 0.2257], ["Ga", 0.0, 0.0, 0.2257], ["Ga", 0.1667, 0.3333, 0.2257], ["Ga", 0.3333, 0.6667, 0.2257], ["Ga", 0.3333, 0.1667, 0.2257], ["Ga", 0.5, 0.5, 0.2257], ["Ga", 0.6667, 0.8333, 0.2257], ["Ga", 0.5, 0.0, 0.2257], ["Ga", 0.6667, 0.3333, 0.2257], ["Ga", 0.8333, 0.6667, 0.2257], ["Ga", 0.8333, 0.1667, 0.2257], ["N", 0.1667, 0.6667, 0.2396], ["N", 0.3333, 1.0, 0.2396], ["N", 0.1667, 0.1667, 0.2396], ["N", 0.3333, 0.5, 0.2396], ["N", 0.5, 0.8333, 0.2396], ["N", 0.5, 0.3333, 0.2396], ["N", 0.6667, 0.6667, 0.2396], ["N", 0.8333, 1.0, 0.2396], ["N", 0.6667, 0.1667, 0.2396], ["N", 0.8333, 0.5, 0.2396], ["N", 0.0, 0.8333, 0.2396], ["N", 1.0, 0.3333, 0.2396], ["H", 0.3333, 1.0, 0.2618], ["H", 0.1667, 0.1667, 0.2618], ["H", 0.3333, 0.5, 0.2618], ["H", 0.5, 0.8333, 0.2618], ["H", 0.6667, 0.6667, 0.2618], ["H", 0.6667, 0.1667, 0.2618], ["H", 0.8333, 0.5, 0.2618], ["H", 0.0, 0.8333, 0.2618], ["H", 1.0, 0.3333, 0.2618], ["O", 0.1352, 0.0706, 0.8035], ["Y", 0.9894, 0.8522, 0.6755], ["Y", 0.719, 0.4665, 0.8641], ["Y", 0.6764, 0.6681, 0.9263], ["Y", 0.1459, 0.626, 0.6746], ["O", 0.5235, 0.0086, 0.6534], ["O", 0.4456, 0.8895, 0.7762], ["O", 0.734, 0.9621, 0.9111], ["Y", 0.7972, 0.1905, 0.8371], ["O", 0.5956, 0.3979, 0.7371], ["O", 0.2083, 0.3488, 0.6504], ["Y", 0.6563, 0.0372, 0.7564], ["O", 0.6324, 0.4539, 0.9114], ["O", 0.2661, 0.6668, 0.8995], ["Y", 0.3635, 0.3142, 0.8124], ["B", 0.6997, 0.6788, 0.6598], ["Y", 0.3726, 0.5912, 0.8686], ["O", 0.5587, 0.7897, 0.7509], ["O", 0.1113, 0.4474, 0.7032], ["Y", 0.2878, 0.9544, 0.7898], ["O", 0.9004, 0.5989, 0.8413], ["O", 0.0993, 0.7526, 0.8039], ["O", 0.6693, 0.2803, 0.9617], ["O", 0.7156, 0.7189, 0.8279], ["O", 0.8806, 0.4486, 0.8905], ["B", 0.0353, 0.0126, 0.8247], ["O", 0.8503, 0.0328, 0.7636], ["O", 0.0339, 0.0653, 0.9021], ["O", 0.2116, 0.3864, 0.8371], ["O", 0.3387, 0.2264, 0.8601], ["O", 0.5737, 0.5394, 0.6508], ["Y", 0.0932, 0.5823, 0.7794], ["O", 0.2914, 0.8099, 0.7043], ["Y", 0.0304, 0.2047, 0.7839], ["O", 0.6935, 0.9941, 0.8623], ["O", 0.6565, 0.9723, 0.7067], ["O", 0.0441, 0.7122, 0.7071], ["O", 0.4399, 0.1843, 0.7932], ["Y", 0.3516, 0.8564, 0.9281], ["O", 0.5019, 0.2312, 0.6972], ["Y", 0.9334, 0.1245, 0.9352], ["O", 0.7752, 0.1389, 0.9644], ["Y", 0.348, 0.0162, 0.6745], ["B", 0.604, 0.5904, 0.8221], ["B", 0.4381, 0.7707, 0.7639], ["O", 0.9591, 0.333, 0.92], ["O", 0.3191, 0.9266, 0.8354], ["O", 0.2397, 0.9263, 0.8964], ["O", 0.0264, 0.3843, 0.8102], ["Y", 0.1442, 0.2279, 0.8711], ["O", 0.8178, 0.6386, 0.9589], ["O", 0.8706, 0.5193, 0.77], ["Y", 0.406, 0.3415, 0.9284], ["Y", 0.1838, 0.5021, 0.9348], ["O", 0.9684, 0.0888, 0.8332], ["O", 0.6652, 0.7893, 0.6506], ["O", 0.0117, 0.023, 0.6492], ["B", 0.5673, 0.2762, 0.7234], ["O", 0.3467, 0.1794, 0.6489], ["O", 0.5264, 0.0284, 0.9619], ["O", 0.2802, 0.4097, 0.9011], ["O", 0.9918, 0.0201, 0.7084], ["Y", 0.8298, 0.4669, 0.9367], ["Y", 0.5055, 0.7719, 0.6839], ["B", 0.83, 0.4355, 0.6614], ["Y", 0.7815, 0.8702, 0.7313], ["O", 0.1925, 0.5896, 0.8363], ["O", 0.7435, 0.7085, 0.6918], ["O", 0.8459, 0.1804, 0.6507], ["O", 0.3359, 0.6851, 0.6509], ["O", 0.4982, 0.5166, 0.9578], ["O", 0.648, 0.2527, 0.8517], ["Y", 0.4228, 0.0803, 0.8661], ["Y", 0.285, 0.4603, 0.7375], ["O", 0.1806, 0.8472, 0.9575], ["O", 0.1399, 0.3086, 0.9591], ["O", 0.8968, 0.2377, 0.7117], ["O", 0.4704, 0.546, 0.8288], ["O", 0.6331, 0.4858, 0.8116], ["Y", 0.7006, 0.1717, 0.6843], ["Y", 0.6578, 0.3256, 0.7819], ["O", 0.0169, 0.5193, 0.9613], ["O", 0.16, 0.8343, 0.6511], ["O", 0.1769, 0.7971, 0.7509], ["O", 0.1971, 0.0113, 0.7062], ["B", 0.0081, 0.3543, 0.7221], ["O", 0.8725, 0.7601, 0.9013], ["Y", 0.8045, 0.8632, 0.8674], ["O", 0.8275, 0.7357, 0.7552], ["B", 0.6511, 0.9831, 0.8913], ["O", 0.316, 0.6424, 0.7643], ["O", 0.9591, 0.5067, 0.647], ["O", 0.708, 0.3441, 0.6477], ["B", 0.1757, 0.7836, 0.7221], ["O", 0.9665, 0.3017, 0.8698], ["B", 0.1385, 0.0917, 0.71], ["Y", 0.8779, 0.6971, 0.8006], ["O", 0.3398, 0.6881, 0.9596], ["O", 0.3309, 0.1731, 0.9572], ["O", 0.5357, 0.994, 0.8981], ["B", 0.6549, 0.1471, 0.9609], ["O", 0.8258, 0.6912, 0.6463], ["O", 0.0468, 0.3772, 0.7511], ["O", 0.2085, 0.2368, 0.709], ["O", 0.737, 0.1871, 0.7928], ["B", 0.1397, 0.452, 0.8286], ["Y", 0.123, 0.746, 0.8517], ["Y", 0.0663, 0.9062, 0.9254], ["O", 0.2551, 0.3299, 0.7747], ["B", 0.9353, 0.3608, 0.8922], ["O", 0.6209, 0.2, 0.7366], ["Y", 0.0231, 0.2009, 0.6748], ["Y", 0.814, 0.5746, 0.7266], ["O", 0.5876, 0.6881, 0.8857], ["Y", 0.3989, 0.3698, 0.6758], ["O", 0.9967, 0.8903, 0.839], ["O", 0.8269, 0.436, 0.6908], ["O", 0.9636, 0.9737, 0.9605], ["O", 0.4212, 0.5564, 0.7009]]}, "structure_after_r2scan": {"lattice_angstrom": [[9.567, 5.524, 0.0], [-9.567, 5.524, 0.0], [0.0, 0.0, 46.024]], "sites_fractional": [["Ga", 0.9949, 0.4988, 0.607], ["Ga", 0.1675, 0.8347, 0.6103], ["Ga", 0.0041, 0.0059, 0.6095], ["Ga", 0.1779, 0.3387, 0.6107], ["Ga", 0.3378, 0.6703, 0.6111], ["Ga", 0.3348, 0.1689, 0.6095], ["Ga", 0.5142, 0.5093, 0.6103], ["Ga", 0.6703, 0.8319, 0.6105], ["Ga", 0.5072, 0.0027, 0.6123], ["Ga", 0.6704, 0.3349, 0.6082], ["Ga", 0.8356, 0.6707, 0.6067], ["Ga", 0.8354, 0.1683, 0.6107], ["N", 0.1675, 0.6667, 0.5966], ["N", 0.338, 0.0004, 0.597], ["N", 0.1705, 0.1706, 0.5951], ["N", 0.3435, 0.5065, 0.5968], ["N", 0.5047, 0.8363, 0.597], ["N", 0.504, 0.3373, 0.5962], ["N", 0.6707, 0.6711, 0.5937], ["N", 0.8338, 0.0009, 0.5964], ["N", 0.6693, 0.1672, 0.5958], ["N", 0.8327, 0.503, 0.5937], ["N", 0.0048, 0.8384, 0.5954], ["N", 0.0057, 0.3354, 0.5966], ["Ga", 0.1674, 0.6672, 0.5536], ["Ga", 0.3345, 0.0001, 0.5541], ["Ga", 0.1671, 0.1673, 0.5533], ["Ga", 0.3349, 0.501, 0.554], ["Ga", 0.501, 0.8342, 0.5542], ["Ga", 0.5004, 0.3342, 0.5536], ["Ga", 0.6664, 0.6672, 0.5524], ["Ga", 0.833, 0.9997, 0.5538], ["Ga", 0.6666, 0.1658, 0.5535], ["Ga", 0.8327, 0.5003, 0.5521], ["Ga", 0.0012, 0.8347, 0.5532], ["Ga", 0.0009, 0.3327, 0.5537], ["N", 0.0, 0.5, 0.5393], ["N", 0.1667, 0.8333, 0.5393], ["N", 0.0, 0.0, 0.5393], ["N", 0.1667, 0.3333, 0.5393], ["N", 0.3333, 0.6667, 0.5393], ["N", 0.3333, 0.1667, 0.5393], ["N", 0.5, 0.5, 0.5393], ["N", 0.6667, 0.8333, 0.5393], ["N", 0.5, 0.0, 0.5393], ["N", 0.6667, 0.3333, 0.5393], ["N", 0.8333, 0.6667, 0.5393], ["N", 0.8333, 0.1667, 0.5393], ["Ga", 0.0, 0.5, 0.4968], ["Ga", 0.1667, 0.8333, 0.4968], ["Ga", 0.0, 0.0, 0.4968], ["Ga", 0.1667, 0.3333, 0.4968], ["Ga", 0.3333, 0.6667, 0.4968], ["Ga", 0.3333, 0.1667, 0.4968], ["Ga", 0.5, 0.5, 0.4968], ["Ga", 0.6667, 0.8333, 0.4968], ["Ga", 0.5, 0.0, 0.4968], ["Ga", 0.6667, 0.3333, 0.4968], ["Ga", 0.8333, 0.6667, 0.4968], ["Ga", 0.8333, 0.1667, 0.4968], ["N", 0.1667, 0.6667, 0.4829], ["N", 0.3333, 1.0, 0.4829], ["N", 0.1667, 0.1667, 0.4829], ["N", 0.3333, 0.5, 0.4829], ["N", 0.5, 0.8333, 0.4829], ["N", 0.5, 0.3333, 0.4829], ["N", 0.6667, 0.6667, 0.4829], ["N", 0.8333, 1.0, 0.4829], ["N", 0.6667, 0.1667, 0.4829], ["N", 0.8333, 0.5, 0.4829], ["N", 0.0, 0.8333, 0.4829], ["N", 1.0, 0.3333, 0.4829], ["Ga", 0.1667, 0.6667, 0.4403], ["Ga", 0.3333, 1.0, 0.4403], ["Ga", 0.1667, 0.1667, 0.4403], ["Ga", 0.3333, 0.5, 0.4403], ["Ga", 0.5, 0.8333, 0.4403], ["Ga", 0.5, 0.3333, 0.4403], ["Ga", 0.6667, 0.6667, 0.4403], ["Ga", 0.8333, 1.0, 0.4403], ["Ga", 0.6667, 0.1667, 0.4403], ["Ga", 0.8333, 0.5, 0.4403], ["Ga", 0.0, 0.8333, 0.4403], ["Ga", 1.0, 0.3333, 0.4403], ["N", 0.0, 0.5, 0.4264], ["N", 0.1667, 0.8333, 0.4264], ["N", 0.0, 0.0, 0.4264], ["N", 0.1667, 0.3333, 0.4264], ["N", 0.3333, 0.6667, 0.4264], ["N", 0.3333, 0.1667, 0.4264], ["N", 0.5, 0.5, 0.4264], ["N", 0.6667, 0.8333, 0.4264], ["N", 0.5, 0.0, 0.4264], ["N", 0.6667, 0.3333, 0.4264], ["N", 0.8333, 0.6667, 0.4264], ["N", 0.8333, 0.1667, 0.4264], ["Ga", 0.0, 0.5, 0.3839], ["Ga", 0.1667, 0.8333, 0.3839], ["Ga", 0.0, 0.0, 0.3839], ["Ga", 0.1667, 0.3333, 0.3839], ["Ga", 0.3333, 0.6667, 0.3839], ["Ga", 0.3333, 0.1667, 0.3839], ["Ga", 0.5, 0.5, 0.3839], ["Ga", 0.6667, 0.8333, 0.3839], ["Ga", 0.5, 0.0, 0.3839], ["Ga", 0.6667, 0.3333, 0.3839], ["Ga", 0.8333, 0.6667, 0.3839], ["Ga", 0.8333, 0.1667, 0.3839], ["N", 0.1667, 0.6667, 0.37], ["N", 0.3333, 1.0, 0.37], ["N", 0.1667, 0.1667, 0.37], ["N", 0.3333, 0.5, 0.37], ["N", 0.5, 0.8333, 0.37], ["N", 0.5, 0.3333, 0.37], ["N", 0.6667, 0.6667, 0.37], ["N", 0.8333, 1.0, 0.37], ["N", 0.6667, 0.1667, 0.37], ["N", 0.8333, 0.5, 0.37], ["N", 0.0, 0.8333, 0.37], ["N", 1.0, 0.3333, 0.37], ["H", 0.3333, 1.0, 0.3478], ["H", 0.1667, 0.1667, 0.3478], ["H", 0.3333, 0.5, 0.3478], ["H", 0.5, 0.8333, 0.3478], ["H", 0.6667, 0.6667, 0.3478], ["H", 0.6667, 0.1667, 0.3478], ["H", 0.8333, 0.5, 0.3478], ["H", 0.0, 0.8333, 0.3478], ["H", 1.0, 0.3333, 0.3478], ["Ga", 0.0018, 0.5021, 0.0001], ["Ga", 0.164, 0.83, 0.9967], ["Ga", 0.997, 0.9937, 0.9991], ["Ga", 0.1605, 0.3248, 0.9982], ["Ga", 0.3292, 0.6649, 0.9984], ["Ga", 0.328, 0.1622, 0.9962], ["Ga", 0.4938, 0.4989, 0.9974], ["Ga", 0.6658, 0.8337, 0.0077], ["Ga", 0.4928, 0.9966, 0.0024], ["Ga", 0.6611, 0.3276, 0.0022], ["Ga", 0.8318, 0.6627, 0.9977], ["Ga", 0.8274, 0.1661, 0.004], ["N", 0.1671, 0.6687, 0.0141], ["N", 0.3278, 0.998, 0.0133], ["N", 0.1628, 0.1609, 0.0132], ["N", 0.3278, 0.4966, 0.0127], ["N", 0.4969, 0.831, 0.0142], ["N", 0.4956, 0.3326, 0.0124], ["N", 0.6641, 0.6643, 0.013], ["N", 0.8331, 0.0004, 0.015], ["N", 0.6596, 0.1626, 0.0167], ["N", 0.8294, 0.496, 0.0135], ["N", 0.9966, 0.8273, 0.0129], ["N", 0.9973, 0.3317, 0.014], ["Ga", 0.1669, 0.668, 0.0559], ["Ga", 0.3309, 1.0, 0.0557], ["Ga", 0.1668, 0.1663, 0.0554], ["Ga", 0.3322, 0.4993, 0.0553], ["Ga", 0.4973, 0.8326, 0.0573], ["Ga", 0.4981, 0.3326, 0.0554], ["Ga", 0.6665, 0.6637, 0.0565], ["Ga", 0.8357, 0.0015, 0.0576], ["Ga", 0.6655, 0.1665, 0.058], ["Ga", 0.8335, 0.4998, 0.056], ["Ga", 0.0003, 0.8323, 0.0553], ["Ga", 0.0014, 0.3346, 0.0563], ["N", 0.0, 0.5, 0.0703], ["N", 0.1667, 0.8333, 0.0703], ["N", 0.0, 0.0, 0.0703], ["N", 0.1667, 0.3333, 0.0703], ["N", 0.3333, 0.6667, 0.0703], ["N", 0.3333, 0.1667, 0.0703], ["N", 0.5, 0.5, 0.0703], ["N", 0.6667, 0.8333, 0.0703], ["N", 0.5, 0.0, 0.0703], ["N", 0.6667, 0.3333, 0.0703], ["N", 0.8333, 0.6667, 0.0703], ["N", 0.8333, 0.1667, 0.0703], ["Ga", 0.0, 0.5, 0.1129], ["Ga", 0.1667, 0.8333, 0.1129], ["Ga", 0.0, 0.0, 0.1129], ["Ga", 0.1667, 0.3333, 0.1129], ["Ga", 0.3333, 0.6667, 0.1129], ["Ga", 0.3333, 0.1667, 0.1129], ["Ga", 0.5, 0.5, 0.1129], ["Ga", 0.6667, 0.8333, 0.1129], ["Ga", 0.5, 0.0, 0.1129], ["Ga", 0.6667, 0.3333, 0.1129], ["Ga", 0.8333, 0.6667, 0.1129], ["Ga", 0.8333, 0.1667, 0.1129], ["N", 0.1667, 0.6667, 0.1268], ["N", 0.3333, 1.0, 0.1268], ["N", 0.1667, 0.1667, 0.1268], ["N", 0.3333, 0.5, 0.1268], ["N", 0.5, 0.8333, 0.1268], ["N", 0.5, 0.3333, 0.1268], ["N", 0.6667, 0.6667, 0.1268], ["N", 0.8333, 1.0, 0.1268], ["N", 0.6667, 0.1667, 0.1268], ["N", 0.8333, 0.5, 0.1268], ["N", 0.0, 0.8333, 0.1268], ["N", 1.0, 0.3333, 0.1268], ["Ga", 0.1667, 0.6667, 0.1693], ["Ga", 0.3333, 1.0, 0.1693], ["Ga", 0.1667, 0.1667, 0.1693], ["Ga", 0.3333, 0.5, 0.1693], ["Ga", 0.5, 0.8333, 0.1693], ["Ga", 0.5, 0.3333, 0.1693], ["Ga", 0.6667, 0.6667, 0.1693], ["Ga", 0.8333, 1.0, 0.1693], ["Ga", 0.6667, 0.1667, 0.1693], ["Ga", 0.8333, 0.5, 0.1693], ["Ga", 0.0, 0.8333, 0.1693], ["Ga", 1.0, 0.3333, 0.1693], ["N", 0.0, 0.5, 0.1832], ["N", 0.1667, 0.8333, 0.1832], ["N", 0.0, 0.0, 0.1832], ["N", 0.1667, 0.3333, 0.1832], ["N", 0.3333, 0.6667, 0.1832], ["N", 0.3333, 0.1667, 0.1832], ["N", 0.5, 0.5, 0.1832], ["N", 0.6667, 0.8333, 0.1832], ["N", 0.5, 0.0, 0.1832], ["N", 0.6667, 0.3333, 0.1832], ["N", 0.8333, 0.6667, 0.1832], ["N", 0.8333, 0.1667, 0.1832], ["Ga", 0.0, 0.5, 0.2257], ["Ga", 0.1667, 0.8333, 0.2257], ["Ga", 0.0, 0.0, 0.2257], ["Ga", 0.1667, 0.3333, 0.2257], ["Ga", 0.3333, 0.6667, 0.2257], ["Ga", 0.3333, 0.1667, 0.2257], ["Ga", 0.5, 0.5, 0.2257], ["Ga", 0.6667, 0.8333, 0.2257], ["Ga", 0.5, 0.0, 0.2257], ["Ga", 0.6667, 0.3333, 0.2257], ["Ga", 0.8333, 0.6667, 0.2257], ["Ga", 0.8333, 0.1667, 0.2257], ["N", 0.1667, 0.6667, 0.2396], ["N", 0.3333, 1.0, 0.2396], ["N", 0.1667, 0.1667, 0.2396], ["N", 0.3333, 0.5, 0.2396], ["N", 0.5, 0.8333, 0.2396], ["N", 0.5, 0.3333, 0.2396], ["N", 0.6667, 0.6667, 0.2396], ["N", 0.8333, 1.0, 0.2396], ["N", 0.6667, 0.1667, 0.2396], ["N", 0.8333, 0.5, 0.2396], ["N", 0.0, 0.8333, 0.2396], ["N", 1.0, 0.3333, 0.2396], ["H", 0.3333, 1.0, 0.2618], ["H", 0.1667, 0.1667, 0.2618], ["H", 0.3333, 0.5, 0.2618], ["H", 0.5, 0.8333, 0.2618], ["H", 0.6667, 0.6667, 0.2618], ["H", 0.6667, 0.1667, 0.2618], ["H", 0.8333, 0.5, 0.2618], ["H", 0.0, 0.8333, 0.2618], ["H", 1.0, 0.3333, 0.2618], ["O", 0.1263, 0.0711, 0.804], ["Y", 0.9834, 0.8474, 0.6756], ["Y", 0.7079, 0.4594, 0.8637], ["Y", 0.668, 0.6619, 0.9255], ["Y", 0.1415, 0.6231, 0.6747], ["O", 0.5198, 0.0075, 0.6531], ["O", 0.4355, 0.8843, 0.7759], ["O", 0.7287, 0.9626, 0.9104], ["Y", 0.7876, 0.184, 0.8371], ["O", 0.5917, 0.393, 0.737], ["O", 0.2049, 0.3433, 0.6503], ["Y", 0.647, 0.031, 0.7567], ["O", 0.6231, 0.4491, 0.9107], ["O", 0.2587, 0.6628, 0.8993], ["Y", 0.3523, 0.3086, 0.8121], ["B", 0.6948, 0.6747, 0.6597], ["Y", 0.3633, 0.5868, 0.8682], ["O", 0.5504, 0.7838, 0.7512], ["O", 0.1047, 0.4419, 0.7028], ["Y", 0.2794, 0.9513, 0.7893], ["O", 0.8906, 0.5983, 0.8421], ["O", 0.0895, 0.7513, 0.804], ["O", 0.6664, 0.2772, 0.9615], ["O", 0.7046, 0.7166, 0.8268], ["O", 0.8674, 0.439, 0.8901], ["B", 0.0252, 0.0106, 0.8249], ["O", 0.8433, 0.0298, 0.7632], ["O", 0.0332, 0.0655, 0.9027], ["O", 0.2012, 0.3836, 0.8376], ["O", 0.3302, 0.2218, 0.8598], ["O", 0.5681, 0.5352, 0.6509], ["Y", 0.0868, 0.58, 0.7805], ["O", 0.2839, 0.8053, 0.7045], ["Y", 0.019, 0.2025, 0.7839], ["O", 0.6796, 0.9864, 0.8619], ["O", 0.6491, 0.9651, 0.7067], ["O", 0.0377, 0.7078, 0.707], ["O", 0.4299, 0.1815, 0.7922], ["Y", 0.3435, 0.8524, 0.9278], ["O", 0.4975, 0.2252, 0.6972], ["Y", 0.9279, 0.1217, 0.9349], ["O", 0.7705, 0.1341, 0.9645], ["Y", 0.3431, 0.011, 0.6747], ["B", 0.5942, 0.5861, 0.822], ["B", 0.4293, 0.7653, 0.764], ["O", 0.9513, 0.3301, 0.9202], ["O", 0.3112, 0.9249, 0.8349], ["O", 0.2273, 0.9158, 0.8954], ["O", 0.014, 0.3785, 0.8108], ["Y", 0.1363, 0.2237, 0.8709], ["O", 0.8126, 0.6359, 0.9583], ["O", 0.8635, 0.5154, 0.7706], ["Y", 0.397, 0.3382, 0.9283], ["Y", 0.1775, 0.4992, 0.9344], ["O", 0.9563, 0.0851, 0.8332], ["O", 0.6603, 0.7851, 0.6502], ["O", 0.0074, 0.0184, 0.6491], ["B", 0.5629, 0.2706, 0.7234], ["O", 0.3427, 0.1745, 0.6489], ["O", 0.5219, 0.025, 0.9618], ["O", 0.2722, 0.4063, 0.9007], ["O", 0.9854, 0.0146, 0.7084], ["Y", 0.8239, 0.4632, 0.9363], ["Y", 0.5022, 0.7637, 0.684], ["B", 0.8266, 0.4324, 0.6614], ["Y", 0.775, 0.8659, 0.7316], ["O", 0.1808, 0.5861, 0.8358], ["O", 0.7366, 0.7046, 0.6916], ["O", 0.8427, 0.1766, 0.6505], ["O", 0.3319, 0.6828, 0.6509], ["O", 0.493, 0.5137, 0.9576], ["O", 0.6376, 0.2467, 0.8507], ["Y", 0.4144, 0.0763, 0.8658], ["Y", 0.2762, 0.4561, 0.7375], ["O", 0.1749, 0.8454, 0.9572], ["O", 0.1379, 0.3074, 0.9588], ["O", 0.8914, 0.2318, 0.7114], ["O", 0.4602, 0.5414, 0.8284], ["O", 0.6243, 0.4814, 0.812], ["Y", 0.6955, 0.1658, 0.6842], ["Y", 0.6496, 0.3208, 0.7821], ["O", 0.0114, 0.5172, 0.9609], ["O", 0.1552, 0.8308, 0.651], ["O", 0.1683, 0.7912, 0.751], ["O", 0.1908, 0.0062, 0.7059], ["B", 0.0007, 0.3501, 0.7218], ["O", 0.8631, 0.759, 0.9008], ["Y", 0.7922, 0.8574, 0.8666], ["O", 0.8224, 0.7318, 0.7551], ["B", 0.6425, 0.9806, 0.8911], ["O", 0.3071, 0.6371, 0.7642], ["O", 0.9561, 0.5039, 0.647], ["O", 0.705, 0.3409, 0.6476], ["B", 0.1682, 0.7782, 0.7222], ["O", 0.9556, 0.2932, 0.8702], ["B", 0.1322, 0.0865, 0.7102], ["Y", 0.8683, 0.6923, 0.8007], ["O", 0.3341, 0.6849, 0.9591], ["O", 0.3276, 0.1711, 0.957], ["O", 0.5281, 0.9928, 0.8983], ["B", 0.6508, 0.1432, 0.9609], ["O", 0.8211, 0.6874, 0.6462], ["O", 0.0374, 0.3757, 0.7508], ["O", 0.2021, 0.2316, 0.7092], ["O", 0.7292, 0.1821, 0.7927], ["B", 0.1279, 0.4477, 0.829], ["Y", 0.1141, 0.7461, 0.8519], ["Y", 0.0568, 0.9009, 0.925], ["O", 0.2435, 0.3263, 0.7748], ["B", 0.9251, 0.3539, 0.8923], ["O", 0.6168, 0.195, 0.7366], ["Y", 0.0189, 0.1965, 0.6749], ["Y", 0.8098, 0.5704, 0.7271], ["O", 0.5787, 0.6829, 0.885], ["Y", 0.3947, 0.3636, 0.6763], ["O", 0.987, 0.8882, 0.839], ["O", 0.823, 0.4338, 0.6908], ["O", 0.9568, 0.9709, 0.9604], ["O", 0.4145, 0.5491, 0.7011]]}, "definitions": "The barrier for holes is the channel's valence edge less the insulator's, and that for electrons is the insulator's conduction edge less the channel's. By our own rule, the glass's valence edge passes over one filled level for every 20 anions, which in oxides usually puts it 0.2 to 0.7 eV under the highest, and with nitrogen can put it further. Its conduction edge passes over up to as many empty levels that are spread over fewer than ten atoms.", "run_times": ["r²SCAN and HSE06 on the channel's crystal (4 atoms): 11 s on 16 vCPUs (Intel Xeon).", "melt, quench and vibrations of the glass with PET-MAD, 6 runs (100 atoms): 1,463 to 1,581 s each on 4 vCPUs (AMD EPYC).", "r²SCAN relaxation of the glass in the DFT code, 6 runs (100 atoms): 143 to 268 s each on 16 vCPUs (AMD EPYC).", "levels of the glass in the DFT code, once with HSE06 and twice with dielectric-dependent PBE0, 6 runs (100 atoms): 179 to 656 s each on 16 vCPUs (AMD EPYC, Intel Xeon).", "melt and quench of the insulator on the channel with PET-MAD, 10 runs (287 atoms): 721 to 3,861 s each on 16 vCPUs (AMD EPYC, Intel Xeon).", "r²SCAN relaxation of the stack in the DFT code, 10 runs (377 atoms): 347 to 742 s each on 16 vCPUs (AMD EPYC, Intel Xeon)."]}